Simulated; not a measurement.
{"material": "a (111) superlattice of perovskite SrTiO₃ and SrZrO₃, with 3 and 1 planes of cations in turn, stress-free", "wanted": "its permittivity, soft modes and gap, as a capacitor's dielectric", "series": ["a (111) superlattice of perovskite SrTiO₃ and another oxide, with 3 and 1 planes of cations in turn, stress-free: that oxide changes", "a (111) superlattice of perovskite SrTiO₃ and SrZrO₃, stress-free: the number of planes of each changes", "a (hkl) superlattice of perovskite SrTiO₃ and SrZrO₃, with 3 and 1 planes of cations in turn, stress-free: the layers' plane changes"], "method": "Plane-wave PAW DFT in VASP 6.6.1 (a patched build, r10 and r13), at 0 K and without spin, in a neutral periodic cell, Sr₈Ti₆Zr₂O₂₄. It has a cutoff of 600 eV, mostly the GW potentials, a correction for Pulay stress, and 8 k-points, moved a quarter of a step off Γ. The learned potential PET-MAD searched for distortions from 34 shaken starts, and PBEsol relaxed its lowest 3 minima and went on from the lowest. Each functional relaxed the atoms and the lattice itself, and went on downhill wherever a vibration at Γ was unstable, alone or with a strain, whose stiffness was taken from the learned potential. So only distortions with this cell's period were tried. Force constants are by central differences: along all 117 directions in PBEsol, and along the soft and polar ones (22 in r²SCAN+rVV10 and 25 in the LDA) in the others, with PBEsol's between the rest. Optical permittivities and Born charges are by perturbation theory, which VASP doesn't have for meta-GGAs. So each permittivity that is labelled r²SCAN+rVV10 has that functional's structure and forces, but PBEsol's optical part and Born charges on that structure. For fields of 1 MV/cm, the atoms are relaxed at fixed strain under the field's forces on their zero-field Born charges, with the symmetry that the field leaves. Gaps are on a finer mesh through Γ. A hybrid's is for the r²SCAN+rVV10 structure, as PBEsol's gap there plus the hybrid's change from it on a coarse mesh. The dielectric-dependent hybrid is PBE0 with its share of exact exchange set to 1 over PBEsol's mean optical permittivity there. In PBEsol and the LDA the force constants and the relaxations in a field have a real-space grid twice as fine as the structure's, since the force on Zr is sensitive to it.", "definitions": "Permittivities are relative and at fixed strain, for one domain with classical ions at 0 K, and have no part from moving walls, hopping defects or carriers. a, b and c are the conventional axes of the ideal perovskite structure, as this cell deforms them. Where it shears them, values along a, b and c are along the three perpendicular directions that lie nearest to them. A mean is a third of the trace. A numerical range is for every force constant being 0.1 eV/Å² stiffer or softer, and a permittivity is given as over a value where a direction that carries a dipole is too flat to resolve. The permittivity between two fields is the change in electric displacement over the change in field, each applied to the relaxed cell. An axis's soft mode is the lowest transverse vibration that gives at least a tenth of the ions' permittivity along it, or else the one that gives most. Where several give about a tenth, a slight change in the forces can change which that is. A negative frequency is an imaginary one. A polar distortion is one that allows a polarisation which the ions on their ideal sites wouldn't, and may be only a dopant's off-centring. Shifts are from the nearest ideal sites, less the anions' mean shift. Their polarisation has no part from the electrons, and includes that of the atoms that move around a dopant or vacancy, which isn't ferroelectricity. Space groups hold within 0.012 Å, and coordinations are Hoppe's effective ones. A cell's framework is the bonds of the cations on Ti's sites, up to 1.3 times each one's mean length. The cell counts as its phase while it keeps most of the ideal framework's bonds, gains few others, and keeps roughly its shape, so it may be tilted, distorted, or rebuilt around a dopant.", "known_errors": ["Against measurements, where the first method is judged by marks that were set beforehand. In these checks alone, a cell with any polar distortion counts as having a 1/ε of 0, since none of the measured crystals is ferroelectric.", "1/ε of titanates and KTaO₃ at room temperature, in r²SCAN+rVV10, PBEsol and the LDA: 5 values are off by a mean 46%, 61% and 32%, or with signs −43%, −61% and −12% (mark 20%). That misses. Scored again afterwards, with each polar cell's own permittivity: 5 values are off by a mean 36%, 42% and 32%, or with signs −33%, −41% and −12%.", "1/ε of rutile, titanates and BaZrO₃ under 50 K, in r²SCAN+rVV10, PBEsol and the LDA: 6 values are off by a mean 32%, 49% and 31%, or with signs −27%, −49% and −2.7% (mark 20%). That misses.", "1/ε between undoped oxides or their axes, in r²SCAN+rVV10, PBEsol and the LDA: 20 changes are off by 23%, 24% and 26% of their mean size (mark 50%); the sign is right in 20, 20 and 20 of 20 (mark 80%). That passes. Scored again afterwards, with each polar cell's own permittivity: 20 changes are off by 24%, 26% and 26% of their mean size; the sign is right in 20, 19 and 20 of 20.", "Whether a crystal, alloy or strained film is ferroelectric when cold, in r²SCAN+rVV10, PBEsol and the LDA: it's right in 17, 15 and 17 of 19 (mark 80%). That passes.", "SrTiO₃'s permittivity between ±1 MV/cm at room temperature, from a fit that is probably extrapolated, and which of two directions in rutile a field lowers more, in r²SCAN+rVV10, PBEsol and the LDA: 1 value is off by 39%, 54% and 17%, or with signs 39%, 54% and 17% (mark 30%); the sign is right in 1, 1 and 1 of 1 (mark 100%). That misses.", "Undoped oxides' soft modes at room temperature, in r²SCAN+rVV10, PBEsol and the LDA: 11 values are off by a mean 17%, 27% and 15%, or with signs −14%, −27% and −9% (mark 15%). That misses.", "Undoped oxides' lattice constants at room temperature, in r²SCAN+rVV10, PBEsol and the LDA: 12 values are off by a mean 0.2%, 0.3% and 1.2%, or with signs −0.2%, −0.3% and −1.2% (mark 0.5%). That passes.", "Undoped oxides' optical permittivity, which for the first method is PBEsol's on its structure, in r²SCAN+rVV10, PBEsol and the LDA: 7 values are off by a mean 15%, 16% and 15%, or with signs 15%, 16% and 15% (mark 10%). That misses.", "Undoped oxides' gaps, mostly optical ones, in HSE06, the dielectric-dependent hybrid, r²SCAN+rVV10, PBEsol and the LDA: 18 values are off by a mean 8%, 6%, 29%, 42% and 40%, or with signs −2.6%, 3.0%, −29%, −42% and −40% (mark 10%); 11 changes are off by 38%, 20%, 38%, 48% and 43% of their mean size (mark 50%); the sign is right in 10, 11, 10, 9 and 10 of 11 (mark 80%). That passes.", "No superlattice has a check against measurements.", "Undoped SrTiO₃ is slightly ferroelectric here in r²SCAN+rVV10 and PBEsol, but not in the LDA, so a change that undoes this can raise its permittivity. The real crystal isn't polar even when cold, because of its ions' quantum motion, which is left out here.", "A ferroelectric cell's permittivity is that of one frozen domain. So a dopant or strain that makes it more polar can lower it here, and yet raise it at room temperature, by bringing the Curie point nearer. No such permittivity has a check against measurements.", "A finer k-mesh moved a soft mode's force constant by up to 0.1 eV/Å² in rutile, anatase and SrTiO₃, which is about 3% of a permittivity of 100, and 30% of one of 1,000. Equivalent axes can differ by as much. Four cases were repeated whole on finer meshes, which moved their gaps by under 1%.", "In the first 63 repeats in Quantum ESPRESSO, with other potentials, PBEsol's 1/ε differed by a median 3%. Soft crystals differed more: KTaO₃'s permittivity was about 330 here and 2,500 there, and BaO's 109 and 75.", "The learned potential slightly favours polar forms. Of the first 135 cells that were searched again from another seed, two ended lower, by 1 and 4 meV per formula unit. "], "static_permittivity_normal_to_the_layers": {"r²SCAN+rVV10": 139, "PBEsol": 179, "LDA": 110}, "static_permittivity_along_a_b_c": {"r²SCAN+rVV10": [233, 238, 302], "PBEsol": [471, 600, 1100], "LDA": [156, 134, 180]}, "mean_static_permittivity": {"r²SCAN+rVV10": 258, "PBEsol": 730, "LDA": 156}, "principal_static_permittivities": {"r²SCAN+rVV10": [135, 248, 390], "PBEsol": [167, 414, 1590], "LDA": [105, 155, 210]}, "optical_permittivity_along_a_b_c": {"PBEsol on the r²SCAN+rVV10 structure": [5.82, 5.82, 5.79], "PBEsol": [5.82, 5.82, 5.78], "LDA": [5.82, 5.84, 5.78]}, "normal to the layers": {"static_permittivity's_numerical_range": {"r²SCAN+rVV10": [131, 148], "PBEsol": [165, 198], "LDA": [105, 117]}, "permittivity_between_fields_of_±1_MV_per_cm": {"r²SCAN+rVV10": 128, "PBEsol": 152, "LDA": 106}, "polarisation_gained_in_each_field_uC_per_cm2": {"r²SCAN+rVV10": [11.24, 11.24], "PBEsol": [13.34, 13.34], "LDA": [9.33, 9.33]}, "energy_stored_in_each_field_J_per_cm3": {"r²SCAN+rVV10": [5.37, 5.37], "PBEsol": [6.18, 6.18], "LDA": [4.56, 4.56]}}, "soft_mode_along_a_b_c_per_cm": {"r²SCAN+rVV10": [91, 67, 67], "PBEsol": [33, 33, 33], "LDA": [111, 90, 76]}, "its_share_of_the_ions'_permittivity": {"r²SCAN+rVV10": [0.74, 0.42, 0.8], "PBEsol": [0.26, 0.68, 0.94], "LDA": [0.57, 0.26, 0.2]}, "the_cell's_lowest_and_highest_optical_vibration_per_cm": {"PBEsol": [33, 826]}, "gap_eV": {"r²SCAN+rVV10": 2.68, "PBEsol": 2.28, "LDA": 2.32, "HSE06": 3.8, "dielectric-dependent hybrid": 3.82}, "dielectric-dependent_hybrid's_share_of_exact_exchange": 0.172, "space_group": {"r²SCAN+rVV10": "P-1", "PBEsol": "P-1", "LDA": "P-1"}, "a_b_c_A": {"r²SCAN+rVV10": [3.936, 3.97, 3.943], "PBEsol": [3.927, 3.965, 3.936], "LDA": [3.888, 3.94, 3.892]}, "angles_deg": {"r²SCAN+rVV10": [89.7, 89.8, 89.9], "PBEsol": [89.7, 89.8, 89.9], "LDA": [89.7, 89.8, 89.9]}, "volume_per_formula_unit_A3": {"r²SCAN+rVV10": 61.62, "PBEsol": 61.27, "LDA": 59.63}, "mean_polar_shift_of_Ti_along_a_b_c_A": {"r²SCAN+rVV10": [0.0, 0.0, 0.0], "PBEsol": [0.0, 0.0, 0.0], "LDA": [0.0, 0.0, 0.0]}, "mean_angle_at_the_anions_that_join_octahedra_deg": {"r²SCAN+rVV10": 167.8, "PBEsol": 166.6, "LDA": 166.1}, "what_explains_them_in_r²SCAN+rVV10": {"by_element": {"Sr": {"mean_bond_A": 2.738, "shortest_bond_A": 2.545, "coordination": 10.7, "largest_shift_A": 0.09, "mean_PBEsol_born_charge_along_a_b_c_e": [2.49, 2.58, 2.5]}, "Ti": {"mean_bond_A": 1.96, "shortest_bond_A": 1.933, "coordination": 6.0, "largest_shift_A": 0.04, "mean_PBEsol_born_charge_along_a_b_c_e": [7.0, 6.92, 6.91]}, "Zr": {"mean_bond_A": 2.068, "shortest_bond_A": 2.063, "coordination": 6.0, "largest_shift_A": 0.0, "mean_PBEsol_born_charge_along_a_b_c_e": [6.67, 6.74, 6.7]}, "O": {"largest_shift_A": 0.31, "mean_PBEsol_born_charge_along_a_b_c_e": [-3.14, -3.15, -3.12]}}, "framework's_bonds": {"ideal": 48, "lost": 0, "new": 0}, "valence_edge": {"over_the_mean_potential_at_the_oxygen_cores_eV": 122.01, "elements'_shares": {"O": 0.98}}, "conduction_edge": {"over_the_mean_potential_at_the_oxygen_cores_eV": 124.68, "elements'_shares": {"Ti": 0.86, "Zr": 0.06}}}, "changes": {"from": "perovskite SrTiO₃, stress-free", "1000 over the mean static permittivity": {"r²SCAN+rVV10": 2.4, "PBEsol": -1.7, "LDA": 4.9, "methods_agree_on_the_sign": "no"}, "the gap, in eV": {"r²SCAN+rVV10": 0.3, "PBEsol": 0.16, "LDA": 0.34, "HSE06": 0.31, "dielectric-dependent hybrid": 0.4, "methods_agree_on_the_sign": "yes"}}, "r²SCAN+rVV10_structure": {"cell_A": [[3.932, -3.966, -0.003], [3.953, 3.994, 7.902], [-3.927, -3.955, 7.87]], "fractional_positions": {"Sr": "0.5013 0.0102 0.4964; 0.5010 0.2560 0.7469; 0.0013 0.0102 0.9964; 0.0010 0.2560 0.2469; 0.9990 0.4940 0.5031; 0.9987 0.7398 0.7536; 0.4990 0.4940 0.0031; 0.4987 0.7398 0.2536", "Ti": "0.0015 0.1291 0.6225; 0.0000 0.3750 0.8750; 0.5015 0.1291 0.1225; 0.5000 0.3750 0.3750; 0.4985 0.6209 0.6275; 0.9985 0.6209 0.1275", "Zr": "0.5000 0.8750 0.8750; 0.0000 0.8750 0.3750", "O": "0.0363 0.0241 0.4846; 0.2607 0.0166 0.7375; 0.9721 0.2403 0.7606; 0.7767 0.9811 0.7355; 0.5363 0.0241 0.9846; 0.2767 0.9811 0.2355; 0.7607 0.0166 0.2375; 0.4721 0.2403 0.2606; 0.2408 0.2718 0.5050; 0.7371 0.2449 0.5047; 0.5279 0.5097 0.4894; 0.2592 0.4782 0.7450; 0.7629 0.5051 0.7453; 0.4637 0.7259 0.7654; 0.2371 0.2449 0.0047; 0.0279 0.5097 0.9894; 0.2629 0.5051 0.2453; 0.9637 0.7259 0.2654; 0.2393 0.7334 0.5125; 0.7408 0.2718 0.0050; 0.7592 0.4782 0.2450; 0.7233 0.7689 0.5145; 0.2233 0.7689 0.0145; 0.7393 0.7334 0.0125"}}, "run_times": ["a search with the learned potential PET-MAD, 3 runs (20 to 40 atoms): 70 to 210 s each on 16 vCPUs (AMD EPYC, Intel Xeon).", "PBEsol relaxation in VASP, 4 runs (40 atoms): 264 to 759 s each on 32 vCPUs (AMD EPYC, Intel Xeon).", "PBEsol forces on displaced atoms in VASP, 8 runs (40 atoms): 1,143 to 4,428 s each on 32 vCPUs (AMD EPYC, Intel Xeon).", "r²SCAN+rVV10 relaxation in VASP (40 atoms): 932 s on 32 vCPUs (Intel Xeon).", "PBEsol permittivity and Born charges by perturbation theory in VASP, 2 runs (40 atoms): 1,505 to 2,383 s each on 32 vCPUs (AMD EPYC, Intel Xeon).", "r²SCAN+rVV10 forces on displaced atoms in VASP, 4 runs (40 atoms): 855 to 1,186 s each on 32 vCPUs (AMD EPYC).", "LDA relaxation in VASP (40 atoms): 1,081 s on 32 vCPUs (AMD EPYC).", "LDA forces on displaced atoms in VASP, 5 runs (40 atoms): 291 to 2,043 s each on 32 vCPUs (AMD EPYC, Intel Xeon).", "r²SCAN+rVV10 relaxation under constant forces in VASP, 2 runs (40 atoms): 860 to 1,407 s each on 32 vCPUs (AMD EPYC, Intel Xeon).", "r²SCAN+rVV10 levels on a fine mesh in VASP (40 atoms): 813 s on 32 vCPUs (AMD EPYC).", "PBEsol relaxation under constant forces in VASP (40 atoms): 907 s on 32 vCPUs (Intel Xeon).", "PBEsol levels on a fine mesh in VASP, 2 runs (40 atoms): 366 to 568 s each on 32 vCPUs (AMD EPYC, Intel Xeon).", "LDA permittivity and Born charges by perturbation theory in VASP (40 atoms): 2,344 s on 32 vCPUs (AMD EPYC).", "LDA relaxation under constant forces in VASP (40 atoms): 392 s on 32 vCPUs (Intel Xeon).", "LDA levels on a fine mesh in VASP (40 atoms): 758 s on 32 vCPUs (AMD EPYC).", "HSE06 single point in VASP, 3 runs (20 to 40 atoms): 371 to 921 s each on 32 vCPUs (AMD EPYC).", "dielectric-dependent hybrid single point in VASP (40 atoms): 1,244 s on 32 vCPUs (AMD EPYC).", "PBEsol relaxation in VASP, 4 runs (20 atoms): 110 to 316 s each on 16 vCPUs (AMD EPYC).", "PBEsol forces on displaced atoms in VASP, 4 runs (20 atoms): 511 to 1,289 s each on 16 vCPUs (AMD EPYC, Intel Xeon).", "r²SCAN+rVV10 relaxation in VASP, 3 runs (20 atoms): 293 to 1,237 s each on 16 vCPUs (AMD EPYC).", "PBEsol permittivity and Born charges by perturbation theory in VASP, 2 runs (20 atoms): 721 to 1,308 s each on 16 vCPUs (AMD EPYC).", "r²SCAN+rVV10 forces on displaced atoms in VASP, 5 runs (20 atoms): 593 to 840 s each on 16 vCPUs (AMD EPYC, Intel Xeon).", "LDA relaxation in VASP, 2 runs (20 atoms): 265 to 856 s each on 16 vCPUs (AMD EPYC).", "LDA forces on displaced atoms in VASP, 4 runs (20 atoms): 135 to 689 s each on 16 vCPUs (AMD EPYC).", "PBEsol levels on a fine mesh in VASP, 2 runs (20 atoms): 176 to 223 s each on 16 vCPUs (AMD EPYC)."]}